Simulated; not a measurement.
{"formula": "Ag3Mn2Br8", "space_group": "C2/m", "property": "magnetic ground state among collinear orders", "method": {"name": "r²SCAN+U+rVV10 (U = 1.7 eV on Mn)", "program": "dft", "known_error": "On oxides and halides with a U in our tests, it told rightly whether a magnet has a net moment or is an antiferromagnet in 158 of 184, missed measured ordered moments by 0.3 μB on average, and gave an order to 10 of 11 that really have none. Its competing phases and elements may have used any of our builds. Put on one zero, their energies agreed within 0.13 meV per atom in nine of ten, but about one magnetic run in fifty ended in another state."}, "notes": ["The moments are spins alone, and a site's is that within a sphere whose radius is about 0.4 of its atom's shortest bond.", "A label such as Ag1 counts that element's sites, in the structure's order.", "The polarisation is averaged over about 0.1 eV."], "caution": "Some of these results are doubtful; see the notes after them.", "values": {"magnetic_order": "ferromagnetic", "kind_of_order_is_decided_in_this_method": true, "net_moment_μB_per_formula_unit": 9.0, "magnetisation_T": 0.29, "site_moments_μB": {"Ag1": -0.18, "Ag2": -0.06, "Mn": 4.38, "Br3": -0.05}, "spin_polarisation_at_fermi_level_percent": 98, "whole_band_gap_of_the_insulating_spin_eV": 3.21, "list_of_orders": [{"order": "parallel spins", "energy_meV_per_magnetic_atom": 0}, {"order": "spins opposed in all of the Mn–Mn pairs at 4.78 Å, all at 6.13 Å and none at 6.17 Å", "energy_meV_per_magnetic_atom": 6.8}, {"order": "spins opposed in all of the Mn–Mn pairs at 4.78 Å, none at 6.13 Å and all at 6.17 Å", "energy_meV_per_magnetic_atom": 11.6}, {"order": "spins opposed in none of the Mn–Mn pairs at 4.78 Å, all at 6.13 Å and none at 6.17 Å", "energy_meV_per_magnetic_atom": 14.0}]}, "structure": {"cell": {"a": 13.286, "b": 7.847, "c": 7.045, "beta": 92.9}, "sites": [["Ag", "2a", 0, 0, 0], ["Ag", "4h", 0, 0.2388, 0.5], ["Mn", "4i", 0.2071, 0, 0.32], ["Br", "4i", 0.139, 0, 0.6522], ["Br", "4i", 0.3927, 0, 0.3189], ["Br", "8j", 0.1208, 0.2463, 0.1531]], "relaxed_in": "r²SCAN+U+rVV10 (U = 1.7 eV on Mn)", "starting_structure": "a calculated one from the Alexandria database"}, "ground_state": {"method": "r²SCAN+U+rVV10", "program": "dft", "energy_above_hull_meV_per_atom": 79}, "notes_on_the_results": {"notes": ["By their coarse meshes of k-points, the list's energies can be several meV off.", "The pairs that Br bridges at over 140° are Ag–Br–Mn at 5.64 Å (165°), all opposed.", "This is the lowest state found from 13 collinear starts. The list's distances and energies, per Mn, are from rougher runs with fewer k-points, on the structure relaxed from parallel spins. With the full k-points, and relaxed only where that promised a gain, the best other state lies 6.9 meV per Mn higher. The list leaves out further states, from +14.6 up.", "The electrons with a U may settle in several states, and this is the lowest that a search found in this cell.", "It is a half-metal, with its gap in the minority spin.", "The crystal comes out as a metal with its U, which suits insulators: a U favours moments, and an order of charges or orbitals that would open a gap can be missed."]}}